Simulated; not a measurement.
{"formula": "Ca3Pd3In", "space_group": "Cmcm", "property": "optical response and colour of a metal", "method": {"name": "r²SCAN", "program": "dft", "known_error": "In our tests on 21 metals, its reflectance near 633 nm missed the measured one by 4 percentage points in the median, but by 19 to 28 in copper, TiN and AuAl₂, and in an earlier test by 38 in VN."}, "notes": ["The spectrum is that of independent particles, without local fields or spin–orbit coupling. The free electrons' damping isn't calculated, but taken as 0.1 eV. The transitions between bands are smeared by 0.1 eV, and their lifetimes, which would smooth peaks and dips, are left out.", "A reflectance is a flat surface's at normal incidence, and the colour is that of its mirror reflection in daylight. They and ε are means over polarisations. The film is free-standing and has that mean ε, and the sunlight is AM1.5G. The sphere is far smaller than the wavelength, and a value for a range is a mean over photon energy.", "The lowest plasmon is taken as the first energy at which ε₁ rises through zero with an ε₂ under 2, or under 5 if that zero is sharp. The strongest peak of energy loss can lie far higher. Over 8 eV ε₁ often grazes zero, so the plasmon can be many eV wide, and another zero could have counted. Its energy hasn't been tested against measurement."], "values": {"unscreened_plasma_energy_of_free_electrons_eV": 3.6, "least_unscreened_plasma_energy_over_polarisations_eV": 2.91, "polarisation_of_plasmon_and_onset": "along a", "lowest_plasmon_eV": 9.84, "interband_onset_eV": null, "reflectance_percent": {"450 nm": 45, "550 nm": 48, "633 nm": 64, "650 nm": 66}, "permittivity_at_633_nm": {"ε1": -7.0, "ε2": 7.2}, "interband_ε2": {"0.5 eV": 87, "0.75 eV": 59, "1 eV": 34, "1.25 eV": 19, "1.5 eV": 13, "2 eV": 6.8, "3 eV": 6.1, "5 eV": 4.2}, "plasmonic_quality_−ε1/ε2_at_633_nm": 0.98, "colour_CIELAB": {"L*": 77, "a*": 7, "b*": 6, "C*": 10}, "sunlight_absorbed_by_an_opaque_piece_percent": 35, "daylight_through_a_10_nm_film_percent": 47, "width_of_hyperbolic_range_eV": 0.0, "absorption_of_a_small_sphere_in_water_um2_per_um3": {"400 to 700 nm": 34, "700 to 1350 nm": 5.6}, "mean_interband_ε2_from_800_to_2500_nm": 39}, "structure": {"cell": {"a": 4.376, "b": 10.672, "c": 13.948}, "sites": [["Ca", "4c", 0, 0.0178, 0.25], ["Ca", "8f", 0, 0.296, 0.106], ["Pd", "4c", 0, 0.7301, 0.25], ["Pd", "8f", 0, 0.4145, 0.5921], ["In", "4a", 0, 0, 0]], "relaxed_in": "r²SCAN", "starting_structure": "a calculated one from the Alexandria database"}, "ground_state": {"method": "r²SCAN", "program": "dft", "energy_above_hull_meV_per_atom": 22, "magnetic_order": "none"}, "notes_on_the_results": {"notes": ["The free electrons' plasma energy is 3.60 eV (4.4 along a, 2.9 along b and 3.3 along c). The plasmon is given for light polarised along a, where the crystal conducts best. With the transitions between bands, the lowest plasmon lies at 9.84 eV, where that polarisation's ε₁ rises through zero and ε₂, with the free electrons' part, is 1.1. By axis, the lowest plasmons are: none under 8 eV along a, none under 8 eV (a zero at 3.04 eV is too damped) along b and 6.76 eV along c.", "For light polarised along a, the ε₂ of the transitions between bands is already over 1 at 0.3 eV, the lowest energy that is looked at, so no onset is given. A clear window, in which it stays under 1 just above the plasmon, is looked for only where the plasmon lies under 5 eV.", "At 633 nm, by axis, ε is −6.1 + 7.5i along a, −6.2 + 8.0i along b and −8.8 + 6.0i along c. Depending on the polarisation, it reflects 60% along a, 60% along b and 72% along c, a contrast of 12 points.", "The absorption of a small sphere of it in water has no strong, clear peak between 0.5 and 5 eV, but rises to 95 μm² per μm³ by 5 eV. The sphere's plasmon needs ε₁ near −3.5 and a small ε₂.", "From 6.77 eV to 7.63 eV, ε₁ is negative for one polarisation and positive for another, and that is the widest of several such stretches. But to count as hyperbolic it has to be larger in size than ε₂ in both, and no such range is 0.05 eV wide. Within that stretch it comes nearest at 7.28 eV, where ε is −0.33 + 2.4i along a, −0.05 + 2.6i along b and 0.37 + 2.5i along c."]}, "run_times": {"this_property": ["r²SCAN single point with independent-particle optics (14 atoms, 192 k-points, 251 bands, k·p interpolation between the k-points): 6.6 min on 4 vCPUs (AMD EPYC)."]}}